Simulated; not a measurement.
{"formula": "Mn3O4", "space_group": "I4_1/amd", "property": "the optical frequencies, with the atoms that move in each", "method": {"name": "lattice dynamics at Γ, starting from the crystal as relaxed in r²SCAN+rVV10", "program": "our DFT code", "run_in": "r²SCAN+rVV10", "as_run": ["Our DFT code calculated the vibrations at Γ from displacements in r²SCAN+rVV10, for the relaxed crystal, in its magnetic order and averaged over that order's domains."], "in_general": "The harmonic frequencies at the zone centre of the primitive cell are calculated in the ground state's own method and magnetic order, for a metal or an insulator. They leave out the longitudinal shift, anharmonicity and the rest of the zone, so they can't show that a crystal is stable. Against 15 or more crystals' measurements, r²SCAN's and HSE06's highest frequency was typically 2 or 3% off, more if soft. Our DFT code gives the force constants, or VASP the forces on displaced atoms, from which our own scripts take them. The scripts impose the crystal's symmetry and the acoustic sum rule, and find the modes."}, "notes": ["Our DFT code calculated the vibrations at Γ from displacements in r²SCAN+rVV10, for the relaxed crystal, in its magnetic order and averaged over that order's domains."], "structure": {"origin_choice": 2, "cell": {"a": 5.732, "c": 9.371}, "sites": [["Mn", "4a", 0, 0.75, 0.125], ["Mn", "8d", 0, 0, 0.5], ["O", "16h", 0, 0.0262, 0.2574]], "relaxed_in": "r²SCAN+rVV10", "starting_structure": "a measured one from the Crystallography Open Database"}, "values": {"lowest_optical_vibration_at_Γ_in_cm⁻¹": 119, "highest_vibration_at_Γ_without_the_longitudinal_shift_in_cm⁻¹": 632}, "notes_on_the_results": {"notes": ["Optical vibrations at Γ in cm⁻¹, each with the element that has the largest share of its kinetic energy: 119 (×2, 81% Mn), 160 (×2, 92% Mn), 165 (×2, 84% Mn), 175 (78% Mn), 186 (95% Mn), 199 (97% Mn), 215 (80% Mn), 239 (×2, 52% Mn), 266 (89% Mn), 281 (70% O), 292 (×2, 90% O), 313 (100% O), 365 (81% O), 368 (100% O), 369 (52% O), 373 (×2, 58% O), 387 (100% O), 387 (84% Mn), 451 (57% O), 463 (80% O), 485 (×2, 94% O), 486 (×2, 67% O), 514 (89% O), 562 (×2, 100% O), 589 (81% O), 595 (×2, 72% O), 609 (98% O), 628 (88% O), 632 (100% O). In a polar crystal these are the transverse frequencies.", "Each element's frequency in cm⁻¹, if one of its atoms moved in every primitive cell, all in step, with the other atoms held, as a root mean square over sites and directions: Mn 280 and O 450. The root mean square of all the frequencies at Γ, with the three acoustic ones as zero, is 387 cm⁻¹."]}, "run_times": {"this_calculation": ["Our DFT code, r²SCAN+rVV10 finite-difference Γ-point phonons with their ground state (14 atoms, 144 k-points, spin-polarised): 38 min on 16 vCPUs (Intel Xeon)."]}}